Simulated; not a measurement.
{"property": "migration barrier, by several methods", "host": "SrTiO3", "host_structure": "tetragonal", "defect": "interstitial Co", "charge": 3, "unpaired_electrons": 2, "definition": "The highest point of the lowest path that was found on which the guest can travel without end in at least one direction, counted from the defect's lowest form (a form is a relaxed local minimum), at a fixed charge and spin. As for diffusion in equilibrium, the path needn't pass through that form, though a guest that starts there has to get out of it first. The guest may take a host atom's site while that atom stays beside it (within 3.3 Å for the lowest form, unless the path has a lower one, and about 4.7 Å on the way, or 0.3 Å more in the larger cell). It leaves out the energy to form the defect, and any trapping at others. That path is r²SCAN's, for travel in all three dimensions, to within about 0.05 eV. A rough first look in r²SCAN tried the charges +3, +2, +1 and 0, and set aside 0, for which it had no lowest form that held its carriers. This one was taken as the lowest of the rest over part of the gap. It needn't be the stable one at a given Fermi level.", "in_every_method": "The structures are r²SCAN's, in fixed supercells on the host's r²SCAN lattice, and the other methods' values are at those. A method shares the doubts of those that it builds on. There is no zero-point, thermal or spin–orbit term, and the two functionals have no added dispersion term. The number of unpaired electrons is held. A charged cell has a uniform background, and no correction, which would nearly cancel in a barrier.", "check_against_measurements": "The only measured barriers of interstitials in oxides were of H, Li and He in TiO₂, SnO₂ and In₂O₃. The methods agreed far better with each other than with those. The search can miss a lower form or path, which no later method would mend, and a measured barrier can include trapping or be along a harder direction.", "methods": [{"method": "r²SCAN", "program": "dft", "how": "Plane-wave PAW DFT, on the host's r²SCAN lattice, with the supercell fixed and all atoms free. Forms were relaxed from many starts and joined by climbing-image elastic bands, in r²SCAN at 420 eV, in 80 sites with one mean-value k-point. The search then went on from its low forms and hops in 270 sites with one mean-value k-point. In all it took 283 relaxations and 222 bands in r²SCAN. r²SCAN's barrier is from single points on the deciding structures, at 520 eV with 2×2×2 k-points. Those runs were made earlier, and aren't among the times below.", "known_error": "It missed 5 measured barriers in oxides by 0.42 eV on average (at worst 1.16 too low).", "doubts": ["Some of these results are doubtful; see the notes after them."], "barrier_eV": 1.83, "notes_on_the_results": {"doubts": ["If the spin changes on the way, to 4 unpaired electrons, the barrier in HSE06 could be as low as 1.76 eV. The crossing between the spins wasn't calculated. That was in the earlier runs, in which HSE06 also relaxed the structures."]}}, {"method": "HSE06", "program": "dft", "how": "r²SCAN's value, plus the change from r²SCAN to HSE06 in self-consistent single points, in 80 sites at 520 eV with one mean-value k-point.", "known_error": "It missed 5 measured barriers in oxides by 0.44 eV on average (at worst 1.17 too low).", "barrier_eV": 1.92}, {"method": "RPA+ on r²SCAN's orbitals", "program": "dft", "how": "r²SCAN's value, plus the change from r²SCAN to exact exchange with random-phase correlation and a local short-range correction, evaluated once on r²SCAN's orbitals. That is for the whole cell of 80 sites at 500 eV, without the cores' correlation, at the one k-point (½, ½, 0).", "known_error": "It missed 5 measured barriers in oxides by 0.47 eV on average (at worst 1.16 too low). Another k-point moved its change by up to 0.24 eV in a test with a small gap, and by 0.03 or less in four others.", "barrier_eV": 1.9, "each_run_with_its_scf": ["23.7 minutes on 32 vCPUs, with 26 GiB", "40.8 minutes on 32 vCPUs, with 26 GiB"]}, {"method": "RPA+ on HSE06's orbitals", "program": "dft", "how": "HSE06's value, plus the change from HSE06 to exact exchange with random-phase correlation and a local short-range correction, evaluated once on HSE06's orbitals. That is for the whole cell of 80 sites at 500 eV, without the cores' correlation, at the one k-point (½, ½, 0).", "known_error": "It missed 5 measured barriers in oxides by 0.47 eV on average (at worst 1.16 too low). Other k-points moved its change by up to 0.05 eV in five hops in Si and Ge.", "barrier_eV": 1.94, "each_run_with_its_scf": ["35.6 minutes on 32 vCPUs, with 36 GiB", "33.9 minutes on 32 vCPUs, with 36 GiB"]}, {"method": "CCSD(T) embedded in RPA+", "program": "dft", "how": "The value in RPA+ on HSE06's orbitals, plus the change when coupled cluster with singles, doubles and perturbative triples replaces it for a region around the defect, in the same cell and at the same k-point. It keeps about 8 to 11 virtual natural orbitals for each occupied one, with an MP2 correction for more. The rest of the crystal stays in RPA+.", "known_error": "It missed 5 measured barriers in oxides by 0.46 eV on average (at worst 1.13 too low). A larger region or more virtual orbitals moved it by up to 0.03 eV in five simple closed-shell hops.", "why_null": "It wasn't run, since a region of whole shells, with all the nearest neighbours of the atoms that change, would have over about 33 occupied orbitals, the limit that was set for these machines' memory.", "barrier_eV": null}], "structures": {"about": "r²SCAN's places in the smaller cell, in Å, of the atoms near the change, at the minimum and then at the saddle, where like atoms are paired by nearness. The saddle needn't lie beside the minimum, so the arrows needn't show a single hop, and an atom's periodic image may be nearer to the guest than the place that is shown.", "unit_cell_ang": [[5.518, 0.0, 0.0], [0.0, 5.518, 0.0], [0.0, 0.0, 7.827]], "supercell_ang": [[-11.036, 0.0, 0.0], [0.0, 11.036, 0.0], [5.518, -5.518, -7.827]], "atoms": ["Co 0.00 0.00 0.00 → -0.77 -1.55 -1.59", "Sr 0.03 -0.02 -2.52 → 0.39 0.56 -2.06", "O 0.02 -2.78 -1.98 → 0.00 -3.12 -1.92", "O -1.27 -1.28 -0.06 → -1.73 -1.69 -0.05", "O 1.27 -1.27 -0.05 → 0.82 -1.32 -0.42", "O 1.28 1.27 0.01 → 1.48 1.47 0.04", "O -1.28 1.27 -0.02 → -1.27 1.23 0.05", "O -1.40 -1.40 -3.97 → -1.30 -1.46 -3.34", "O 0.02 2.71 -1.98 → 0.04 2.88 -1.91", "O 1.39 1.39 -4.02 → 1.47 1.46 -3.97", "O 1.40 -1.40 -4.00 → 1.38 -1.38 -3.77", "O -1.38 1.38 -4.00 → -1.30 1.36 -3.86", "Ti 0.02 -2.89 0.09 → 0.10 -3.01 0.24", "O 2.73 0.02 -1.98 → 2.85 0.12 -1.93", "Sr 0.02 -0.03 2.55 → 0.02 0.01 1.92", "O -2.76 0.02 -1.98 → -2.75 0.07 -1.86", "Sr -2.73 -2.77 -1.93 → -3.04 -2.98 -2.00", "Ti 0.03 -2.83 -3.86 → 0.09 -2.82 -3.99", "Ti -2.86 -0.02 0.10 → -2.75 0.04 0.01", "Ti 0.02 2.86 0.09 → 0.06 2.83 0.04", "Ti 2.89 -0.02 0.08 → 2.87 0.05 0.00", "Ti 0.03 2.76 -3.86 → 0.05 2.84 -3.98", "Ti -2.77 -0.03 -3.86 → -2.71 0.00 -3.87", "Ti 2.83 -0.03 -3.86 → 2.84 -0.01 -3.95"]}, "run_times": ["r²SCAN single point, in the DFT code, 2 runs (81 atoms): 24 to 32 s each on 16 vCPUs (AMD EPYC).", "HSE06 single point, in the DFT code, 2 runs (81 atoms): 178 to 183 s each on 16 vCPUs (AMD EPYC).", "RPA+ single point on r²SCAN's orbitals, in the DFT code, 2 runs (81 atoms): 1,426 to 2,448 s each on 32 vCPUs (AMD EPYC, Intel Xeon).", "RPA+ single point on HSE06's orbitals, in the DFT code, 2 runs (81 atoms): 2,038 to 2,136 s each on 32 vCPUs (AMD EPYC)."]}